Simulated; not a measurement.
{"formula": "Cu3RuS4", "space_group": "I-42m", "property": "Bader charges", "method": {"name": "r²SCAN, with Bader's analysis of the density", "program": "our DFT code", "known_error": "In our tests on over 100 crystals, our DFT code's and VASP's mean charges of an element differed by 0.01 e in the median, and by about 0.3 e at most, in perchlorates, where our DFT code's match a calculation with all the electrons."}, "notes": ["A Bader charge is not an oxidation state: in a salt it's usually smaller, and in an alloy it also counts how the atoms share the space.", "Our own script averages the atoms' charges, and gives any maximum of the density on a bond between two like atoms of a non-metal or metalloid to those atoms.", "Electrons between the atoms, as in an electride, count as an atom's unless the density has a maximum there."], "values": {"mean_charges_e": {"Cu": 0.6, "Ru": 0.76, "S": -0.64}, "mean_basin_volumes_Å3": {"Cu": 12.9, "Ru": 16.7, "S": 21.3}}, "structure": {"cell": {"a": 5.225, "c": 10.31}, "sites": [["Cu", "2a", 0, 0, 0], ["Cu", "4d", 0, 0.5, 0.25], ["Ru", "2b", 0, 0, 0.5], ["S", "8i", 0.2457, 0.2457, 0.3758]], "relaxed_in": "r²SCAN", "starting_structure": "a calculated one from the Open Quantum Materials Database"}, "ground_state": {"method": "r²SCAN", "program": "our DFT code", "energy_above_hull_meV_per_atom": 93, "magnetic_order": "none"}, "run_times": {"this_property": ["Our DFT code, r²SCAN single point with Bader charges (8 atoms, 600 k-points): 30 s on 4 vCPUs (Intel Xeon)."]}}